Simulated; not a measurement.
{"formula": "ZrCo4P2", "space_group": "P4_2/mnm", "property": "altermagnetism and spin splitting", "method": {"name": "r²SCAN", "program": "dft", "known_error": "Its classing of a given order agreed with a second analysis for all 137 antiferromagnets in our tests, and r²SCAN overstated the largest splitting by 40% in the one metal that we set against photoemission (Yang et al., arXiv:2405.12575)."}, "notes": ["The remaining notes are on the crystal's structure and ground state.", "r²SCAN puts the magnetic metals Cr, Fe and Co too low in energy beside many of their compounds, so one that has been made can seem unstable, most of all where that element is among its competing phases.", "r²SCAN can give a metal moments that are too large, or that the real one lacks, and can choose the wrong order."], "values": {"is_altermagnet": true, "largest_spin_moment_within_a_sphere_μB": 1.18, "wave_type": "g", "mean_splitting_in_the_top_1_eV_of_filled_states_eV": 0.026, "mean_splitting_in_the_bottom_1_eV_of_empty_states_eV": 0.027, "largest_splitting_in_those_filled_states_eV": 0.258, "largest_spin_polarisation_of_a_current_percent": 0, "is_clearly_below_other_sorts_of_order": false, "best_other_order_less_best_altermagnet_meV_per_magnetic_atom": 0.8}, "structure": {"cell": {"a": 6.881, "c": 3.542}, "sites": [["Zr", "2a", 0, 0, 0], ["Co", "8i", 0.1622, 0.58, 0], ["P", "4f", 0.2787, 0.2787, 0]], "relaxed_in": "r²SCAN", "starting_structure": "a calculated one from the Alexandria database"}, "ground_state": {"method": "r²SCAN", "program": "dft", "energy_above_hull_meV_per_atom": 73, "magnetic_order": "antiferromagnetic"}, "notes_on_the_results": {"notes": ["In the calculated order, spins are opposed in 1/6 of the Co–Co pairs at 2.50 Å and in none at 3.54 Å. The real crystal's pattern can be another.", "It is an altermagnet, of g-wave type. No translation or inversion takes one spin's atoms to the other's, but a twofold rotation does. So the two spins' bands are split, with a sign that changes across four surfaces through Γ. Of the orders that were searched, the best that isn't an altermagnet lies within 4 meV per Co of it, which is too close to rank. An order that alternates from cell to cell is no altermagnet. For each of the 5 distinct ways to double the cell, the one that is most like this order was also run, with no atom moved from this order's own relaxed structure. The lowest of those, which alternates across the (100) planes, lies 6.9 meV per Co higher. The energy that is given for the best other order counts the lowest of the doubled cells too.", "The splittings leave out spin–orbit coupling, and are between each band and the same band of the other spin at its k-point. A mean splitting is over a mesh of 1,009 k-points that is skewed to keep off the planes where symmetry allows no splitting. The largest splitting found in the top 1 eV of the filled states is 0.26 eV, between −0.10 and +0.15 eV from the Fermi level, at a point near k = (0.36, 0.21, 0.46). Bands are paired in order of energy, which understates a splitting where they cross. By its symmetry, a current is unpolarised in every direction. Here k is in the reciprocal axes of the conventional cell."]}, "run_times": {"this_property": ["r²SCAN single point with band energies (14 atoms, 504 k-points, bands at 504 k-points, spin-polarised): 73 s on 16 vCPUs (Intel Xeon).", "r²SCAN single point, 8 runs (spin-polarised): from 7 s (14 atoms, 320 k-points) to 2.2 min (28 atoms, 160 k-points) on 16 vCPUs, summing to 8.9 min.", "Together these used 2.7 vCPU-hours."]}}